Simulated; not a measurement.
{"formula": "MgCrTeO6", "space_group": "P-31c", "property": "orbital make-up of the electronic states", "method": {"name": "r²SCAN, with Löwdin's projections of the states", "program": "our DFT code", "known_error": "In our tests on 61 crystals, our DFT code and VASP agreed within 0.05 eV on a centre and 1 point on a share nine times in ten, but another choice of orbitals often changes a share by 10 to 60% of itself, and typically moves a centre by 0.1 eV, or by 0.3 for an early metal's d and 0.7 for a metal's p."}, "notes": ["Our DFT code projects the states on free atoms' orbitals, made orthogonal by Löwdin's method, and our own script averages over energy, so counts and shares are approximate.", "A shell's centre is the mean energy of the middle 80% of its filled states, over all its element's atoms, and its marks are the means around their 10% and 90% points. Its count includes its share of the bonds, so a formally empty shell has one too.", "What a shell has below the lowest energy that is counted, as in the 2s bands of N, O and F, is left out, so its count can be short.", "Energies are from the Fermi level, and states are counted down to −12 eV, or −17 for Te 5s. A shell may have gaps between its marks, so its centre is a mean and needn't be a level. Weight in a distant band can pull a mark far out, and the centre too.", "Densities of states are of both spins, and are converged to about 5%, except beside narrow peaks and in dips. Those at the Fermi level are averaged over about 0.1 eV, so beside a steep edge they take in its tail.", "The rest of the states lies in shells that aren't named, such as most elements' outer s, or in no orbital, as between the atoms. Most metals' empty p shells aren't projected on, so their neighbours' counts and shares take in part of that weight.", "These states are calculated without spin–orbit coupling, which would split Te 5p.", "The remaining notes are on the crystal's structure and ground state.", "Without a U, r²SCAN can turn an insulating oxide or halide with moments into a metal.", "r²SCAN can give a metal moments that are too large, or that the real one lacks, and can choose the wrong order."], "caution": "The crystal's structure or ground state is in some doubt; see the notes after the results.", "values": {"filled_shells": {"Cr 3d": {"electrons_per_atom": 3.9, "centre_eV": -2.76, "lower_mark_eV": -5.8, "upper_mark_eV": -0.3}, "Te 5s": {"electrons_per_atom": 0.7, "centre_eV": -10.29, "lower_mark_eV": -10.5, "upper_mark_eV": -8.5}, "Te 5p": {"electrons_per_atom": 1.2, "centre_eV": -6.33, "lower_mark_eV": -7.0, "upper_mark_eV": -3.9}, "O 2p": {"electrons_per_atom": 5.0, "centre_eV": -3.32, "lower_mark_eV": -6.5, "upper_mark_eV": -1.2}}, "states_at_the_fermi_level_per_eV_per_atom": 0.26, "mean_states_per_eV_per_atom_in_ranges_from_the_fermi_level": {"−1.5 to 0 eV": 0.48, "−0.3 to 0 eV": 0.31, "0 to 0.3 eV": 0.23, "0 to 1.5 eV": 0.074}, "shares_at_the_fermi_level_percent": {"O 2p": 57, "Cr 3d": 39, "the rest": 3}, "states_at_the_fermi_level_per_eV_per_atom_of_its_element": {"Cr 3d": 0.91, "Te 5s": 0.005, "Te 5p": 0.01, "O 2p": 0.22}}, "structure": {"cell": {"a": 4.997, "c": 8.478}, "sites": [["Mg", "2c", "1/3", "2/3", 0.25], ["Cr", "2b", 0, 0, 0], ["Te", "2d", "2/3", "1/3", 0.25], ["O", "12i", 0.0172, 0.3364, 0.6255]], "relaxed_in": "r²SCAN", "starting_structure": "a calculated one from the Alexandria database"}, "ground_state": {"method": "r²SCAN", "program": "our DFT code", "energy_above_hull_meV_per_atom": 162, "magnetic_order": "ferromagnetic"}, "notes_on_the_results": {"notes": ["Within 1.5 eV of the Fermi level the density of states, per eV and atom and averaged over about 0.1 eV, is highest (0.96) at −1.30 eV. Within 1.5 eV of the Fermi level it is lowest (0.000) at +1.25 eV.", "The remaining notes are on the crystal's structure and ground state.", "The Cr ions lie on a symmetry axis and, by a rough count from the net moment, may have their d level partly filled. Uniform strains that split it led to no clearly lower state, but no run started from a Jahn–Teller distortion that alternates from ion to ion. So r²SCAN could have missed a gap that needs such a distortion, or an order of the orbitals or charges."]}, "run_times": {"this_property": ["Our DFT code, r²SCAN single point with density of states (18 atoms, 320 k-points, 1,800-point k-mesh for the density of states, spin-polarised): 44 s on 16 vCPUs (AMD EPYC)."]}}